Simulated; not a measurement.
{"formula": "C10H14B2CdCl4N2O4", "space_group": "P-1", "property": "point defect", "of": {"defect": "C vacancy", "site": ["C", "2i", 0.4767, 0.4737, 0.1805]}, "method": {"name": "r²SCAN+rVV10 supercell at one k-point, searched from several starting structures in PBEsol, corrected for its size, and set against HSE06's band edges", "program": "VASP 6.6.1, with our DFT code for the band edges and the permittivity, and pydefect 0.10.1 for the correction"}, "notes": ["Only the nearest neighbours are listed, so longer bonds may be left out.", "The remaining notes are on the crystal's structure and ground state.", "The gap in r²SCAN+rVV10 is typically 20 to 30% too narrow, by our tests."], "caution": "Some of these results are doubtful; see the notes after them.", "values": {"stable_charges": null, "transition_levels": null, "formation_energy_with_fermi_level_at_valence_band_top_eV": null, "formation_energy_with_fermi_level_in_mid_gap_eV": null}, "structure": {"cell": {"a": 3.756, "b": 7.839, "c": 14.106, "alpha": 84.73, "beta": 81.66, "gamma": 79.11}, "sites": [["N", "2i", 0.4742, 0.3855, 0.7794], ["H", "2i", 0.0525, 0.0433, 0.3113], ["H", "2i", 0.1099, 0.1098, 0.5451], ["H", "2i", 0.3062, 0.5107, 0.4519], ["H", "2i", 0.3257, 0.2248, 0.2034], ["H", "2i", 0.399, 0.2821, 0.8232], ["H", "2i", 0.4707, 0.5243, 0.897], ["H", "2i", 0.5124, 0.7512, 0.3394], ["Cd", "1a", 0, 0, 0], ["B", "2i", 0.1851, 0.1916, 0.409], ["C", "2i", 0.3037, 0.345, 0.3378], ["C", "2i", 0.3574, 0.4962, 0.3755], ["C", "2i", 0.3621, 0.3369, 0.2381], ["C", "2i", 0.4678, 0.6306, 0.3156], ["C", "2i", 0.4767, 0.4737, 0.1805], ["O", "2i", 0.0696, 0.0523, 0.3799], ["O", "2i", 0.198, 0.2047, 0.5034], ["Cl", "2i", 0.0953, 0.0449, 0.8088], ["Cl", "2i", 0.3858, 0.2373, 0.0027]], "relaxed_in": "r²SCAN+rVV10", "starting_structure": "a measured one from the Crystallography Open Database"}, "ground_state": {"method": "r²SCAN+rVV10", "program": "our DFT code", "energy_above_hull_meV_per_atom": 184, "magnetic_order": "none"}, "notes_on_the_results": {"notes": ["Charges from +2 to −2 were calculated, in a supercell of 111 atoms whose images lie 9.3 Å apart. There, at one mean-value k-point, away from Γ, VASP relaxed eleven defect structures with PBEsol, and then, with r²SCAN+rVV10, the best at each charge that the defect held. A relaxation stops, often at its first step in the second functional, once it is predicted to gain under 4 meV more in the first or 8 meV in the second, and that gain is counted. One that runs out of steps may have up to 50 meV left. The size correction (after Kumagai and Oba) uses a static permittivity of 4.4 to 6.0 by axis. Of two sites it is on the one that is lowest at a charge of 0, by 1.93 eV in PBEsol. Its other charges were started only there, and on another site its levels may differ. Of the five sites that C has, only three were calculated.", "The band edges are HSE06's, by our DFT code, 3.6 eV apart. Aligned by the mean electrostatic potential, HSE06's valence-band top lies 0.53 eV below r²SCAN+rVV10's, and its conduction-band bottom 0.39 eV above r²SCAN+rVV10's, whose gap is 2.65 eV with the supercell's settings. Unless it is said below, a deep level stays put while those edges move, so its depth changes by that edge's shift.", "The defect's levels aren't settled, since at a charge of +2 and −2 a run didn't finish or didn't settle.", "The study goes on without counting those runs of the defect, so none of the numbers below is settled. That leaves no calculated state at a charge of +2 and −2, though one there may be stable. It may lie far lower, so any formation energy below may be far too high, and any charge beyond those that were calculated is a guess. The states that are counted give no level in the gap.", "At a charge of 0, one H atom nearby moves 2.3 Å, into the empty site, and then has 1 C at 1.11 Å, while 2 other H atoms move 1.4 to 1.8 Å towards the site, and 3 atoms have between them formed 1 C–H bond of 1.11 Å and 1 C–N bond of 1.44 Å.", "Formation energy, not settled: 0.35 eV with the Fermi level in mid-gap (0.35 eV at the valence-band top and 0.35 eV at the conduction-band bottom), with a chemical potential, counted from the element at 0 K, of 0.00 eV for C, in equilibrium with elemental C and solid CH₄ from the Materials Project. By these energies the crystal can't form from Cl₂, H₂, N₂ and O₂ at 1000 K and 1 bar (−1.20 eV for Cl, −0.71 eV for H, −1.03 eV for N and −1.10 eV for O), so, of the growths that its competing phases allow, the one that needs the least of those gases is taken, whether or not it is the best. These energies put the crystal 184 meV per atom above its competing phases of other formulas, so it is taken as level with them, which narrows the chemical potentials' range or fixes them.", "At a charge of +2 and −2 at least one starting structure didn't settle, or rearranged the whole cell, and is left out. It didn't settle on every site, so a lower one may have been missed."], "on_the_method": {"known_error": "This sort of defect wasn't checked systematically, but donors' levels deeper than 0.1 eV were 0.4 eV from measured ones on average, and anion vacancies' 0.6 eV; formation energies were 0.5 eV off for Schottky and Frenkel pairs, nearly all in halides, and a like calculation of neutral oxygen vacancies was 0.8 eV off."}}, "run_times": {"this_property": ["Our DFT code, r²SCAN single point, 2 runs (37 atoms): 8 s (24 k-points) and 15 s (108 k-points) on 16 vCPUs (AMD EPYC).", "Our DFT code, r²SCAN single point with band energies, 3 runs (37 atoms, 24 k-points): from 8 s (bands at 15 k-points) to 13 s (bands at 94 k-points) on 16 vCPUs (AMD EPYC), summing to 30 s.", "Our DFT code, HSE06 single point with band energies (37 atoms, 24 k-points, bands at 4 k-points): 4.9 min on 16 vCPUs (AMD EPYC).", "Our DFT code, r²SCAN single point with band energies (37 atoms, 56 k-points, bands at 4 k-points): 7 s on 16 vCPUs (AMD EPYC).", "Our DFT code, r²SCAN DFPT Γ-point phonons, permittivity and Born charges with their ground state (37 atoms, 42 k-points, further k-points of its own for the field's response): 89 s on 16 vCPUs (AMD EPYC).", "pydefect, finite-size charge corrections, 7 runs: 2 to 3 s each on 4 vCPUs (AMD EPYC), summing to 18 s.", "Its runs, timed or not, include those on the perfect crystal, and any on an element, but not those behind its hull of competing phases."]}}